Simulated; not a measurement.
{"formula": "Y10FeCd3", "space_group": "P6_3/mmc", "property": "altermagnetism and spin splitting", "method": {"name": "r²SCAN", "program": "dft", "known_error": "Its classing of a given order agreed with a second analysis for all 137 antiferromagnets in our tests, so it is as sure as the calculated order and structure."}, "notes": ["In the calculated order, spins are opposed in all of the Fe–Fe pairs at 7.42 Å and in none at 9.63 Å. The real crystal's pattern can be another.", "The remaining notes are on the crystal's structure and ground state.", "r²SCAN puts the magnetic metals Cr, Fe and Co too low in energy beside many of their compounds, so one that has been made can seem unstable, most of all where that element is among its competing phases.", "r²SCAN can give a metal moments that are too large, or that the real one lacks, and can choose the wrong order."], "structure": {"cell": {"a": 9.626, "c": 9.847}, "sites": [["Y", "2a", 0, 0, 0], ["Y", "6h", 0.5409, 0.0818, 0.25], ["Y", "12k", 0.2107, 0.4214, 0.0632], ["Fe", "2c", "1/3", "2/3", 0.25], ["Cd", "6h", 0.8866, 0.7732, 0.25]], "relaxed_in": "r²SCAN", "starting_structure": "a calculated one from the Materials Cloud three-dimensional crystals database, as copied in the data set Massive Atomic Diversity"}, "values": {"is_altermagnet": false, "largest_spin_moment_within_a_sphere_μB": 1.93}, "ground_state": {"method": "r²SCAN", "program": "dft", "energy_above_hull_meV_per_atom": 15, "magnetic_order": "antiferromagnetic"}, "notes_on_the_results": {"notes": ["It isn't an altermagnet, since an inversion takes one spin's atoms to the other's, which makes the two spins' bands the same at every k-point. None of the orders that were searched is one."]}}